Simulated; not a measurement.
{"formula": "KPrTe2", "space_group": "R-3m", "property": "band gap", "method": {"name": "HSE06, without phonons or spin–orbit coupling, but for the values that name the coupling", "program": "our DFT code", "known_error": "In our tests on six semiconductors with 4f electrons in the core, HSE06's gap was narrower than the measured one, mostly an edge of absorption, by 0.35 eV on average and by up to 0.6."}, "notes": ["Real 4f levels can lie within the gap, and absorb light below it.", "Coordinates of k are in the reciprocal axes of the conventional cell.", "The remaining notes are on the crystal's structure and ground state.", "Pr is calculated as trivalent, with its 4f electrons held in the core, so their moment and levels are left out. Its PAW file is pslibrary's, regenerated with an added f projector that was set by agreement with VASP.", "The ground state's values with spin–orbit coupling are our DFT code's without it, plus the changes that VASP finds in r²SCAN, since our DFT code can't add it with our PAW files that hold 4f electrons in the core."], "caution": "The crystal's structure or ground state is in some doubt; see the notes after the results.", "values": {"band_gap_eV": 1.87, "gap_type": "indirect", "valence_top_at": "Γ", "conduction_bottom_at": "zone-boundary point k = (0, 0.5, 1)", "least_direct_gap_eV": 2.66, "least_direct_gap_at": "zone-boundary point k = (0, 0.5, 1)", "band_gap_with_spin_orbit_eV": 1.58, "least_direct_gap_with_spin_orbit_eV": 2.46}, "structure": {"cell": {"a": 4.615, "c": 24.342}, "sites": [["K", "3a", 0, 0, 0], ["Pr", "3b", 0, 0, 0.5], ["Te", "6c", 0, 0, 0.2401]], "relaxed_in": "r²SCAN+rVV10", "starting_structure": "a measured one from the Crystallography Open Database"}, "ground_state": {"method": "r²SCAN+rVV10", "program": "our DFT code", "energy_above_hull_meV_per_atom": 0, "band_gap_eV": 1.51, "band_gap_with_spin_orbit_eV": 1.22, "magnetic_order_without_4f_moments": "none"}, "notes_on_the_results": {"notes": ["The gap with spin–orbit coupling is HSE06's, less the 0.29 eV that the coupling takes from the gap in VASP's r²SCAN on this structure. That is only an estimate, and may be too wide, since VASP's band edges weren't searched for. The least direct gap with it is estimated in the same way. The coupling can't be added in our DFT code, since our PAW files with 4f electrons in the core are only scalar-relativistic.", "The remaining notes are on the crystal's structure and ground state.", "Learned potentials relaxed some other structures of this formula and put them higher, and DFT didn't calculate them, so one may still be lower.", "The ground state's band edges weren't searched for again with spin–orbit coupling, so its gap with that may be too wide."]}, "run_times": {"this_property": ["Our DFT code, HSE06 single point with band energies (4 atoms, 64 k-points, bands at 2 k-points): 26 s on 16 vCPUs (AMD EPYC)."]}}